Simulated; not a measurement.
{"formula": "Ba4Au", "space_group": "Pm-3m", "property": "relaxed structure and formation energy", "method": {"name": "r²SCAN", "program": "dft", "known_error": "On alloys and other crystals with few anions or none in our tests, it missed measured formation enthalpies by 0.05 eV per atom and volumes by 1.5% on average. Its competing phases and elements may have used any of our builds. Put on one zero, their energies agreed within 0.13 meV per atom in nine of ten, but about one magnetic run in fifty ended in another state."}, "notes": ["A learned potential took the relaxation's first steps, and DFT finished it. No distortion of lower symmetry was looked for, except any that an order of spins or orbitals brings, so the crystal may be unstable against one.", "The values with spin–orbit coupling rest on a further run, with no atom moved. All the others leave it out.", "The hull is built from a list of measured and predicted phases of these elements, in the same method. Most of those were relaxed by a learned potential and then loosely by DFT, which in a few left the potential's cell as it was.", "In our tests the cohesive energies of 22 transition metals missed by 0.4 eV per atom on average, and a compound carries its elements' errors in proportion.", "The states at the Fermi level are averaged over about 0.1 eV.", "A label such as Ba1 counts that element's sites, in the structure's order.", "The formation energy is relative to bcc Ba and fcc Au."], "values": {"formation_energy_eV_per_atom": -0.336, "energy_above_hull_meV_per_atom": 13, "cohesive_energy_eV_per_atom": 2.65, "band_gap_eV": 0.0, "states_at_fermi_level_per_eV_per_atom": 0.6, "unenhanced_sommerfeld_coefficient_mJ_per_K2_per_mol_of_atoms": 1.41, "density_g_per_cm3": 4.37, "volume_Å3_per_atom": 56.69, "magnetic_order": "none", "formation_energy_with_spin_orbit_eV_per_atom": -0.333, "band_gap_with_spin_orbit_eV": 0.0, "states_at_fermi_level_with_spin_orbit_per_eV_per_atom": 0.67, "dimensions_of_bonding": 3, "is_polar": false, "nearest_neighbours_Å": {"Ba–Au": 3.28, "Ba–Ba": 4.64}, "neighbours": {"Ba1": "12 Ba at 4.64 Å [cuboctahedron]", "Ba2": "2 Au at 3.28 Å (180° apart) and 12 Ba at 4.64 Å", "Au": "6 Ba at 3.28 Å [octahedron]"}, "energy_above_that_mixture_meV_per_atom": 13}, "structure": {"cell": {"a": 6.569}, "sites": [["Ba", "1a", 0, 0, 0], ["Ba", "3c", 0, 0.5, 0.5], ["Au", "1b", 0.5, 0.5, 0.5]], "relaxed_in": "r²SCAN", "before_relaxation": {"source": "a calculated one from the Alexandria database", "space_group": "Pm-3m", "cell": {"a": 6.58}, "sites": [["Ba", "1a", 0, 0, 0], ["Ba", "3c", 0, 0.5, 0.5], ["Au", "1b", 0.5, 0.5, 0.5]]}}, "notes_on_the_results": {"notes": ["Another structure of this formula, one from our own calculations in space group I4/mmm, lies 7 meV per atom below the crystal. That structure has a formation energy of −0.343 eV per atom and 57.0 Å³ per atom, and is listed with 5 atoms in its primitive cell. On its own mesh of k-points, that structure's gap is zero in r²SCAN.", "The relaxed crystal is itself among the listed phases, one from Alexandria.", "No lower state came from starting with parallel or opposed spins."]}, "run_times": {"relaxation_and_ground_state": ["The learned potential PET-MAD, first guess at the structure, which DFT may not use (5 atoms): 13 s on 4 vCPUs (AMD EPYC).", "r²SCAN single point, 7 runs: from 5 s (5 atoms, 108 k-points, light settings) to 26 s (10 atoms, 64 k-points, spin-polarised, light settings) on 4 vCPUs (AMD EPYC), summing to 85 s.", "r²SCAN relaxation, 2 runs (5 atoms): 13 s (128 k-points, 4 steps) and 17 s (500 k-points, 3 steps) on 4 vCPUs (AMD EPYC).", "r²SCAN single point with band energies (5 atoms, 256 k-points, bands at 48 k-points): 14 s on 4 vCPUs (AMD EPYC).", "r²SCAN single point with density of states (5 atoms, 5×5×5 k-mesh, 10×10×10 k-mesh for the density of states): 10 s on 4 vCPUs (AMD EPYC).", "r²SCAN+SOC single point with density of states (5 atoms, 5×5×5 k-mesh, 10×10×10 k-mesh for the density of states): 36 s on 16 vCPUs (Intel Xeon).", "Together these used 20 vCPU-minutes."]}}